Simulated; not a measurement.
{"formula": "Ca6N3H2Br", "space_group": "P-3m1", "property": "relaxed structure and formation energy", "method": {"name": "r²SCAN", "program": "dft", "known_error": "On compounds other than oxides and halides in our tests, it missed measured formation enthalpies by 0.06 eV per atom and volumes by 1.6% on average. Its competing phases and elements may have used any of our builds. Put on one zero, their energies agreed within 0.13 meV per atom in nine of ten, but about one magnetic run in fifty ended in another state."}, "notes": ["A learned potential took the relaxation's first steps, and DFT finished it. No distortion of lower symmetry was looked for, except any that an order of spins or orbitals brings, so the crystal may be unstable against one.", "The hull is built from a list of measured and predicted phases of these elements, in the same method. Most of those were relaxed by a learned potential and then loosely by DFT, which in a few left the potential's cell as it was.", "A label such as Ca1 counts that element's sites, in the structure's order.", "The formation energy is relative to fcc Ca, N₂ molecules, H₂ molecules and solid Br₂.", "Our list of phases has no other structure of this formula, so none was compared.", "The gap in r²SCAN is typically 20 to 30% too narrow, by our tests."], "values": {"formation_energy_eV_per_atom": -1.174, "energy_above_hull_meV_per_atom": 6, "cohesive_energy_eV_per_atom": 3.91, "band_gap_eV": 2.5, "gap_is_direct": true, "least_direct_gap_eV": 2.5, "density_g_per_cm3": 2.9, "volume_Å3_per_atom": 17.41, "magnetic_order": "none", "dimensions_of_bonding": 3, "is_polar": false, "nearest_neighbours_Å": {"Ca–N": 2.42, "Ca–H": 2.66, "Ca–Br": 3.06}, "neighbours": {"Ca1 and Ca2": "3 N at 2.42 Å and 3 H at 2.66 to 2.67 Å [CaN₃H₃ octahedron, uneven bonds, angles 85 to 96°]", "Ca3": "3 N at 2.42 Å and 3 Br at 3.06 Å [CaN₃Br₃ octahedron, angles 72 to 97°]", "N1 and N2": "6 Ca at 2.42 Å", "H": "6 Ca (3 at 2.66 and 3 at 2.67 Å)", "Br": "6 Ca at 3.06 Å"}, "shortest_distances_of_other_pairs_Å": {"Ca–Ca": 3.22}, "lowest_mixture_of_other_formulas": [{"formula": "Ca2NH", "space_group": "R-3m", "share_of_atoms": 0.667, "formation_energy_eV_per_atom": -0.949, "structure_is_by_analogy": true}, {"formula": "Ca2NBr", "space_group": "R-3m", "share_of_atoms": 0.333, "formation_energy_eV_per_atom": -1.641, "structure_is_from": "the Materials Project"}], "energy_above_that_mixture_meV_per_atom": 6}, "structure": {"cell": {"a": 3.611, "c": 18.502}, "sites": [["Ca", "2c", 0, 0, 0.2459], ["Ca", "2d", "1/3", "2/3", 0.0664], ["Ca", "2d", "1/3", "2/3", 0.6212], ["N", "1a", 0, 0, 0], ["N", "2d", "1/3", "2/3", 0.3124], ["H", "2d", "1/3", "2/3", 0.8438], ["Br", "1b", 0, 0, 0.5]], "relaxed_in": "r²SCAN", "before_relaxation": {"source": "a calculated one, made by putting other elements into a structure from the Materials Project or the Crystallography Open Database and relaxing it with the learned potential PET-OMat", "space_group": "P-3m1", "cell": {"a": 3.63, "c": 18.659}, "sites": [["Ca", "2c", 0, 0, 0.246], ["Ca", "2d", "1/3", "2/3", 0.0663], ["Ca", "2d", "1/3", "2/3", 0.6214], ["N", "1a", 0, 0, 0], ["N", "2d", "1/3", "2/3", 0.3125], ["H", "2d", "1/3", "2/3", 0.8439], ["Br", "1b", 0, 0, 0.5]]}}, "notes_on_the_results": {"notes": ["Through their 3 N and 3 H, Ca1 and Ca2 each share edges with 12 Ca, and corners with 6 Ca (Ca–N/H–Ca 180°). Through its 3 N and 3 Br, Ca3 shares edges with 12 Ca, and corners with 6 Ca (Ca–N/Br–Ca 180°).", "The Ca₂NH in the mixture lies 4 meV per atom below a measured form, which is in space group Fd-3m (COD 4030718).", "No moments survive from a start with parallel spins.", "The band gap is direct, at M."]}, "run_times": {"relaxation_and_ground_state": ["The learned potential PET-MAD, first guess at the structure, which DFT may not use (12 atoms): 13 s on 4 vCPUs (AMD EPYC).", "r²SCAN single point (12 atoms, 98 k-points, spin-polarised): 7 s on 4 vCPUs (Intel Xeon 6975P-C).", "r²SCAN relaxation, 2 runs (12 atoms): 7 s (200 k-points, 2 steps) and 8 s (98 k-points, 6 steps) on 4 vCPUs (Intel Xeon 6975P-C).", "r²SCAN single point with band energies, 2 runs (12 atoms, 98 k-points): 7 s (bands at 5 k-points) and 8 s (bands at 38 k-points) on 4 vCPUs.", "Together these used 3.3 vCPU-minutes."]}}